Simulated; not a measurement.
{"formula": "Ca3SbP", "space_group": "Cmcm", "property": "orbital make-up of the electronic states", "method": {"name": "r²SCAN+rVV10, with Löwdin's projections of the states", "program": "our DFT code", "known_error": "In our tests on 61 crystals, our DFT code and VASP agreed within 0.05 eV on a centre and 1 point on a share nine times in ten, but another choice of orbitals often changes a share by 10 to 60% of itself, and typically moves a centre by 0.1 eV, or by 0.3 for an early metal's d and 0.7 for a metal's p."}, "notes": ["Our DFT code projects the states on free atoms' orbitals, made orthogonal by Löwdin's method, and our own script averages over energy, so counts and shares are approximate.", "A shell's centre is the mean energy of the middle 80% of its filled states, over all its element's atoms, and its marks are the means around their 10% and 90% points. Its count includes its share of the bonds, so a formally empty shell has one too.", "Energies are from the valence-band top, and states are counted down to −17 eV. A shell may have gaps between its marks, so its centre is a mean and needn't be a level. Weight in a distant band can pull a mark far out, and the centre too.", "The shares of the highest filled and the lowest empty state are means over any states that are degenerate with them. Those within 0.3 eV can differ, since a flatter band nearby can outweigh that state.", "The rest of the states lies in shells that aren't named, such as most elements' outer s, or in no orbital, as between the atoms. At the lowest empty state it is so large that the named shells are a poor description. Most metals' empty p shells aren't projected on, so their neighbours' counts and shares take in part of that weight.", "The empty d shell of Ca is projected on for the shares, and not for the counts.", "The d shell of Ca is wide enough to take in part of the neighbours' states, so its weight in the filled states can be too high.", "These states are calculated without spin–orbit coupling, which would split Sb 5p.", "The remaining notes are on the crystal's structure and ground state.", "Without spin–orbit coupling, a narrow gap in r²SCAN+rVV10 of a compound of Sb, Te, Hg or Tl can be too wide as well as too narrow."], "caution": "The crystal's structure or ground state is in some doubt; see the notes after the results.", "structure": {"cell": {"a": 4.317, "b": 13.891, "c": 9.914}, "sites": [["Ca", "4c", 0, 0.0904, 0.25], ["Ca", "8f", 0, 0.3656, 0.0567], ["Sb", "4c", 0, 0.7503, 0.25], ["P", "4a", 0, 0, 0]], "relaxed_in": "r²SCAN+rVV10", "starting_structure": "a calculated one from the Alexandria database"}, "values": {"filled_shells": {"Sb 5s": {"electrons_per_atom": 1.8, "centre_eV": -8.37, "lower_mark_eV": -8.6, "upper_mark_eV": -7.5}, "Sb 5p": {"electrons_per_atom": 4.9, "centre_eV": -1.49, "lower_mark_eV": -2.7, "upper_mark_eV": -0.5}, "P 3p": {"electrons_per_atom": 5.0, "centre_eV": -1.6, "lower_mark_eV": -2.6, "upper_mark_eV": -0.7}}, "shares_within_0.3_eV_of_the_valence_band_top_percent": {"Sb 5p": 71, "Ca 3d": 22, "P 3p": 4, "the rest": 2}, "shares_within_0.3_eV_of_the_conduction_band_bottom_percent": {"Ca 3d": 66, "Sb 5p": 2, "Sb 5s": 2, "P 3p": 1, "the rest": 29}, "shares_of_the_highest_filled_state_percent": {"Sb 5p": 78, "Ca 3d": 10, "P 3p": 8, "the rest": 3}, "shares_of_the_lowest_empty_state_percent": {"Ca 3d": 46, "Sb 5p": 6, "Sb 5s": 6, "the rest": 42}}, "ground_state": {"method": "r²SCAN+rVV10", "program": "our DFT code", "energy_above_hull_meV_per_atom": 29, "magnetic_order": "none"}, "notes_on_the_results": {"notes": ["The remaining notes are on the crystal's structure and ground state.", "The crystal lies 29 meV per atom above another structure of this formula, one from Alexandria in space group Pnma."]}, "run_times": {"this_property": ["Our DFT code, r²SCAN+rVV10 single point with density of states, 2 runs (10 atoms, 147 k-points, 1,176-point k-mesh for the density of states): 52 to 81 s each on 16 vCPUs (Intel Xeon).", "Of these, the runs added for the analysis of the shells (methods run: r²SCAN+rVV10) used 22 vCPU-minutes.", "Of these, the runs added for the analysis of the band edges (methods run: r²SCAN+rVV10) used 14 vCPU-minutes.", "A calculation may also rest on runs that weren't added for it."]}}